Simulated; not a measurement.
{"formula": "Fe2Rh4InGa", "space_group": "P4/mmm", "property": "magnetic moments under pressure", "method": {"name": "r²SCAN, from cells of slightly less and more volume with the shape and atoms relaxed, at 0 K", "program": "dft", "known_error": "In our tests of r²SCAN on three strongly magnetic metals, the net moment's fall with pressure was within 12% of the measured one in two of them, but three times too small in YFe₂, and in 29 crystals whose d ln m/d ln V was 1 or more, another meta-GGA found no magnetic order in half, and typically differed by a factor of two in the rest."}, "notes": ["The remaining notes are on the crystal's structure and ground state.", "r²SCAN puts the magnetic metals Cr, Fe and Co too low in energy beside many of their compounds, so one that has been made can seem unstable, most of all where that element is among its competing phases.", "r²SCAN can give a metal moments that are too large, or that the real one lacks, and can choose the wrong order."], "structure": {"cell": {"a": 4.227, "c": 6.348}, "sites": [["Fe", "1a", 0, 0, 0], ["Fe", "1d", 0.5, 0.5, 0.5], ["Rh", "4i", 0, 0.5, 0.2348], ["In", "1b", 0, 0, 0.5], ["Ga", "1c", 0.5, 0.5, 0]], "relaxed_in": "r²SCAN", "starting_structure": "a calculated one from the Open Quantum Materials Database"}, "values": {"log_moment_slope_with_log_volume": 0.42, "hydrostatic_bulk_modulus_GPa": 202}, "ground_state": {"method": "r²SCAN", "program": "dft", "energy_above_hull_meV_per_atom": 6, "magnetic_order": "ferromagnetic"}, "notes_on_the_results": {"notes": ["With 2% less and more volume (steps of 0.02 in ln V), and the shape and atoms relaxed, in the same magnetic order, the pressure changes by +4.24 and −3.85 GPa, which is a bulk modulus of 202 GPa. Each 1% of volume changes a by 0.34% and c by 0.31%.", "The integral of the spin density's size, which is 1.22 μB per atom, changes by −0.85% when squeezed and by +0.85% when stretched, so d ln m/d ln V is 0.42. The net moment changes by −0.055 and +0.055 μB per formula unit."]}, "run_times": {"this_property": ["r²SCAN relaxation in a fixed cell, 5 runs (8 atoms, 810 k-points, spin-polarised): from 13 s (2 steps) to 19 s (3 steps) on 16 vCPUs (AMD EPYC), summing to 77 s."]}}